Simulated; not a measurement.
{"material": "BaHf₀.₂₅Ti₀.₇₅O₃/Ba₀.₅Pb₀.₅GeO₃ on KTaO₃(001)", "family": "junctions of perovskite oxides", "design": {"substrate": "KTaO3", "face": "001", "first": "BaHf0.25Ti0.75O3", "second": "Ba0.5Pb0.5GeO3"}, "method": "PAW at 520 eV. Each layer is relaxed in r²SCAN as a strained bulk crystal. Its band edges are those of a dielectric-dependent hybrid, which is PBE0 with its share of exact exchange set once to the inverse of the layer's electronic permittivity in r²SCAN. r²SCAN adds the shifts from a finer k-mesh and from spin–orbit coupling. The potentials at the atoms of an r²SCAN superlattice line up the two layers, whose middles are held while the interfaces relax, and the barriers are the mean of its two interfaces'.", "check_against_measurements": {"summary": "The barrier for holes was compared with five measured junctions (Schafranek et al., 2011; Treske et al., 2015; Baniecki et al., 2017; Kim et al., 2019; Hoffmann et al., 2026), which are too few for a verdict. Two of the five are photoemission values that their authors think 0.3 and 0.4 eV too small, and two more junctions were left out since laboratories disagree. Its mean error was 0.58 eV in a value, more than the measured values' mean size of 0.34 eV, and 0.43 eV in a change between two junctions, which beats predicting no change (0.73 eV) only through one of the five. Two barriers calculated as 1.1 eV were measured as 0.16 and 0.30 eV, and one calculated as −0.54 eV as 0.15 eV. HSE06, which hadn't been chosen beforehand, did better on the same five, with 0.37 eV in a value and 0.16 eV in a change. The barrier for electrons did worse than predicting no change, with a mean error of 1.2 eV on six junctions, whose values were derived from valence offsets and gaps, or from tunnelling fits that their authors call underestimates (Kim et al., 2017 and 2019; Cho et al., 2021). Alloys and the gaps are unchecked.", "properties": {"barrier for holes": {"bar": "missed, with too few cases, an error in a change of 0.43 eV, against a bar of 0.35 and 0.73 for predicting no change, and an error in a value of 0.58 eV, against a bar of 0.17", "least_change_taken_as_resolved": "0.75 eV"}}, "failed": {"barrier for electrons": "an error in a change of 0.83 eV, against a bar of 0.13 and 0.27 for predicting no change"}}, "no_result": "A layer has next to no gap in r²SCAN, so it has no permittivity to set the hybrid by.", "run_times": ["r²SCAN relaxation of a strained layer in the DFT code, 4 runs (20 atoms): 20 to 68 s each on 16 vCPUs (AMD EPYC, Intel Xeon).", "r²SCAN bands and permittivity of a strained layer in the DFT code (20 atoms): 63 s on 16 vCPUs (Intel Xeon).", "r²SCAN bands and permittivity of a strained layer in the DFT code, with no result: 9 s on 16 vCPUs (AMD EPYC).", "r²SCAN relaxation of the superlattice (120 atoms): 359 s on 16 vCPUs (AMD EPYC)."]}